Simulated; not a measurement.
{"layers_of": "F", "formula": "F", "series": "Only the coverage changes.", "face": "IrAl(110)", "about": "Part of a network of reactions for the thermal atomic layer deposition of IrAl on itself. The slab was cut from the crystal at rev-vdW-DF2's lattice (a = 3.006 Å), and is 6.5 Å thick, with its lowest 50% of atoms held and Al and Ir outermost. In rev-vdW-DF2 it had the lowest surface energy, by only 1 to 3%, of 8 endings of 5 low-index faces that aren't polar, each in its smallest cell, at chemical potentials midway between those of the film's equilibria with its two neighbouring solids. In rev-vdW-DF2's tests of this slab with Cl, CO and an adatom, a finer k-mesh than the energies' moved an energy of adsorption by up to 0.04 eV (2.2%), a wider cell (where the site was the same) by 0.02 eV (1.0%), and more held layers by 0.08 eV (4.1%), where the percentages are of those energies' mean size.", "method": "Plane-wave PAW DFT in our DFT code. rev-vdW-DF2 made the structures and vibrations, from starts that learned potentials proposed, and r²SCAN+rVV10, optB88-vdW and RPBE are single points on those structures. optB88-vdW is close kin to rev-vdW-DF2, so their agreement shows little. RPBE has no dispersion, so it binds large fragments too weakly, to the slab and to each other. A star marks what is adsorbed. Energies are electronic, with no zero-point energy unless they say so. PET-MAD ran with D3 dispersion. The slab is Al32Ir32, with its lowest 32 atoms held, in a cell of 1.02 nm² by 22.5 Å, with a dipole correction. Its k-mesh is 2×2 shifted for structures and 3×3 for energies, which are extrapolated from a Gaussian smearing of 0.2 eV. Each energy had a search for lower electronic states. rev-vdW-DF2's also tested for a magnet, and the other methods have spin only where it found one. Each layer is the lowest that was found with every copy whole and touching the slab, and with no atom of the slab over about 1.8 Å from its site. It has to repeat with the cell, so an order that doesn't fit is missed. Copies may not come within bonding distance, of about 1.25 single bonds, except by metal, Si or B atoms, or as bare P. Nothing here tests a layer against breaking up, or against a compound of the film.", "known_errors": ["Against 9 binding energies of H, O and small molecules on Ru, Rh and Ir, derived from measurements, the mean absolute error was 0.33 eV (29% of the mean size) in rev-vdW-DF2, 0.49 (43%) in r²SCAN+rVV10, 0.33 (29%) in optB88-vdW and 0.29 (25%) in RPBE. In rev-vdW-DF2, all of them were too strong. RPBE's error is mostly that of NH₃ and two alkanes, which it binds too weakly or not at all. In rev-vdW-DF2, 7 differences between them of over 0.2 eV (0.61 on average) were 25% off, and 100% had the right sign. So rev-vdW-DF2 missed our pass mark (0.2 eV and 25%, with differences under 50% off and 85% right in sign). Trends between faces are barely tested. No measured case had a halogen, a precursor or a large ligand, or was on Mo or a compound.", "Against the 7 densest layers seen in vacuum on Ru and Rh, the mean absolute error was 0.10 of a layer (17% of the mean size) in rev-vdW-DF2, 0.14 (23%) in r²SCAN+rVV10, 0.10 (17%) in optB88-vdW and 0.08 (14%) in RPBE. Ours end where one more molecule binds by under 30 kT, partly at assumed temperatures, and Cl's and Br's were 56% and 31% too dense in rev-vdW-DF2, though slow sticking may limit the measured ones. Against 2 measured falls of binding with coverage on Ru, the mean absolute error was 0.18 eV (41% of the mean size) in rev-vdW-DF2, 0.15 (34%) in r²SCAN+rVV10, 0.18 (40%) in optB88-vdW and 0.07 (16%) in RPBE. So rev-vdW-DF2 met our pass mark (20% in the layers, and 0.2 eV and 50% in the falls). No measured case was of a large ligand, or on Mo or a compound.", "For 42 random fragments and faces, a search twice as long from another seed differed by 0.010 eV a copy on average over 216 counts (4% of their mean change with coverage), and 0.24 at worst, where no atom of the slab had moved by over 0.8 Å. Where one had, it was 0.037 eV a copy on average over 69 counts (11% of their mean change with coverage), and 0.23 at worst.", "In 54 random cases with no spin in the narrower cells, VASP's r²SCAN+rVV10 gave the changes in a copy's mean energy with coverage within 0.011 eV of this program's on average (2.4% of their mean size), and 0.05 eV at worst."], "search": "At each count the learned potential PET-MAD began 64 to 96 relaxations, of ordered and random arrangements and of changes to the lowest. Another learned potential also ranked the lowest, with short anneals. DFT relaxed up to 5 of each count, and a lower one may exist.", "reaction": "½ F2(g) → F*", "how_to_read": "A further copy's energy is the mean for those added since the row before. Structures have z from the clean slab's highest atom. Only the last listed copy vibrates, with everything else still, and it needn't be a typical one.", "clean_face_in_rev-vdW-DF2": {"sides_Å": [[10.41, 0.0], [-3.47, 9.82]], "repeats_of_its_smallest_cell": 8, "work_function_eV": 5.22, "highest_atoms_Å": "Al 6.94 6.14 -2.25; Al 1.74 6.14 -2.25; Al 5.21 3.68 -2.25; Al 8.68 1.23 -2.25; Al 0.00 3.68 -2.25; Al 3.47 1.23 -2.25; Al 3.47 8.59 -2.25; Al -1.74 8.59 -2.25; Ir 4.34 6.14 -2.33; Ir -0.87 6.14 -2.33; Ir 2.60 3.68 -2.33; Ir 6.08 1.23 -2.33; Ir 7.81 3.68 -2.33; Ir 0.87 1.23 -2.33; Ir 0.87 8.59 -2.33; Ir 6.08 8.59 -2.33; Al 5.21 7.36 0.00; Al 0.00 7.36 0.00; Al 3.47 4.91 0.00; Al 6.94 2.45 0.00; Al -1.73 4.91 0.00; Al 1.74 2.45 0.00; Al 5.21 0.00 0.00; Al 0.00 0.00 0.00; Ir 6.08 4.91 -0.25; Ir 0.87 4.91 -0.25; Ir 4.34 2.45 -0.24; Ir 7.81 0.00 -0.24; Ir -0.87 2.45 -0.24; Ir 2.60 0.00 -0.24; Ir 2.60 7.36 -0.25; Ir -2.60 7.36 -0.25"}, "layers": [{"copies": 1, "per_nm²": 1.0, "each_further_copy_eV": {"rev-vdW-DF2": -3.35, "r²SCAN+rVV10": -3.42, "optB88-vdW": -3.48, "RPBE": -3.13, "range": "0.35 eV, 10% of their mean size (0.13 eV without RPBE)", "signs": "agree"}, "in_rev-vdW-DF2": {"copies_by_their_bonds": {"F to 1 Al": 1}, "bonds_to_the_slab_Å": {"F–Al": "1.69"}, "mean_bader_charge_e": -0.88, "work_function_eV": 5.75, "largest_move_of_a_slab_atom_Å": 0.48, "the_last_copy's_wavenumbers_cm-1": "77 90 566", "structure_Å": "F 10.41 0.00 2.17"}}, {"copies": 4, "per_nm²": 3.9, "mean_of_all_copies_eV": {"rev-vdW-DF2": -3.45, "r²SCAN+rVV10": -3.63, "optB88-vdW": -3.57, "RPBE": -3.11}, "in_rev-vdW-DF2": {"copies_by_their_bonds": {"F to 2 Al": 2, "F to 1 Al and 1 Ir": 1, "F to 1 Al": 1}, "bonds_to_the_slab_Å": {"F–Al": "1.67 to 1.94", "F–Ir": "2.26"}, "to_the_nearest_other_copy_Å": "2.60 to 3.73", "mean_bader_charge_e": -0.88, "work_function_eV": 5.87, "largest_move_of_a_slab_atom_Å": 1.43, "the_last_copy_is_bonded": "F to 2 Al", "the_last_copy's_wavenumbers_cm-1": "90 187 345", "structure_Å": "F 7.38 4.70 1.47; F -0.67 4.20 2.83; F -1.19 6.53 1.40; F 0.94 1.20 1.30"}}, {"copies": 6, "per_nm²": 5.9, "mean_of_all_copies_eV": {"rev-vdW-DF2": -3.45, "r²SCAN+rVV10": -3.64, "optB88-vdW": -3.55, "RPBE": -3.09}, "in_rev-vdW-DF2": {"copies_by_their_bonds": {"F to 2 Al": 3, "F to 1 Al and 1 Ir": 2, "F to 1 Al": 1}, "bonds_to_the_slab_Å": {"F–Al": "1.67 to 2.02", "F–Ir": "2.25 to 2.36"}, "to_the_nearest_other_copy_Å": "2.59 to 3.36", "mean_bader_charge_e": -0.86, "work_function_eV": 6.0, "largest_move_of_a_slab_atom_Å": 1.4, "the_last_copy_is_bonded": "F to 2 Al", "the_last_copy's_wavenumbers_cm-1": "166 247 351", "structure_Å": "F 4.96 1.31 1.48; F 0.29 8.84 1.34; F 7.56 4.59 1.43; F 5.69 8.86 1.36; F 2.67 9.02 2.81; F -1.18 6.62 1.26"}}, {"copies": 8, "per_nm²": 7.8, "mean_of_all_copies_eV": {"rev-vdW-DF2": -3.43, "r²SCAN+rVV10": -3.63, "optB88-vdW": -3.53, "RPBE": -3.08}, "in_rev-vdW-DF2": {"copies_by_their_bonds": {"F to 2 Al": 4, "F to 1 Al and 1 Ir": 2, "F to 1 Al": 2}, "bonds_to_the_slab_Å": {"F–Al": "1.67 to 2.04", "F–Ir": "2.29 to 2.36"}, "to_the_nearest_other_copy_Å": "2.60 to 2.77", "mean_bader_charge_e": -0.85, "work_function_eV": 6.17, "largest_move_of_a_slab_atom_Å": 1.38, "the_last_copy_is_bonded": "F to 1 Al", "the_last_copy's_wavenumbers_cm-1": "134 178 467", "structure_Å": "F 4.98 1.37 1.51; F 0.34 8.87 1.34; F 7.47 4.72 1.52; F 5.60 8.92 1.34; F 2.71 9.01 2.77; F -1.20 6.72 1.31; F 0.14 1.42 1.39; F 1.57 3.67 1.59"}}, {"copies": 10, "per_nm²": 9.8, "mean_of_all_copies_eV": {"rev-vdW-DF2": -3.43, "r²SCAN+rVV10": -3.62, "optB88-vdW": -3.54, "RPBE": -3.07}, "in_rev-vdW-DF2": {"copies_by_their_bonds": {"F to 1 Al": 4, "F to 2 Al and 1 Ir": 2, "F to 1 Al and 1 Ir": 2, "F to 2 Al": 2}, "bonds_to_the_slab_Å": {"F–Al": "1.66 to 1.99", "F–Ir": "2.36 to 2.37"}, "to_the_nearest_other_copy_Å": "2.65 to 2.74", "mean_bader_charge_e": -0.85, "work_function_eV": 6.72, "largest_move_of_a_slab_atom_Å": 1.38, "the_last_copy_is_bonded": "F to 1 Al", "the_last_copy's_wavenumbers_cm-1": "133 192 422", "structure_Å": "F 0.33 9.25 1.40; F 0.52 2.18 1.50; F 5.37 8.57 1.36; F 2.68 9.08 2.79; F 4.42 4.17 2.79; F 2.06 4.34 1.40; F 5.42 1.54 1.39; F -1.21 7.09 1.50; F 3.68 6.45 1.39; F 7.11 3.66 1.36"}}, {"copies": 12, "per_nm²": 11.7, "mean_of_all_copies_eV": {"rev-vdW-DF2": -3.44, "r²SCAN+rVV10": -3.64, "optB88-vdW": -3.57, "RPBE": -3.09}, "in_rev-vdW-DF2": {"copies_by_their_bonds": {"F to 1 Al": 4, "F to 1 Al and 1 Ir": 4, "F to 2 Al": 3, "F to 2 Al and 1 Ir": 1}, "bonds_to_the_slab_Å": {"F–Al": "1.65 to 2.02", "F–Ir": "2.25 to 2.37"}, "to_the_nearest_other_copy_Å": "2.53 to 2.85", "mean_bader_charge_e": -0.85, "work_function_eV": 7.13, "largest_move_of_a_slab_atom_Å": 1.67, "the_last_copy_is_bonded": "F to 1 Al and 1 Ir", "the_last_copy's_wavenumbers_cm-1": "182 262 460", "structure_Å": "F 6.25 8.36 1.22; F 3.98 8.13 2.75; F 7.90 5.91 2.89; F 8.56 3.63 1.39; F 5.23 0.76 2.18; F 1.16 8.04 1.36; F 0.84 3.40 2.85; F 2.45 1.59 1.34; F -0.16 5.82 1.39; F -0.02 1.07 1.20; F 3.37 4.05 1.72; F 5.33 5.90 1.55"}}, {"copies": 14, "per_nm²": 13.7, "mean_of_all_copies_eV": {"rev-vdW-DF2": -3.45, "r²SCAN+rVV10": -3.67, "optB88-vdW": -3.58, "RPBE": -3.09}, "in_rev-vdW-DF2": {"copies_by_their_bonds": {"F to 2 Al": 6, "F to 1 Al and 1 Ir": 4, "F to 1 Al": 4}, "bonds_to_the_slab_Å": {"F–Al": "1.65 to 1.89", "F–Ir": "2.21 to 2.22"}, "to_the_nearest_other_copy_Å": "2.48 to 2.82", "mean_bader_charge_e": -0.85, "work_function_eV": 7.38, "largest_move_of_a_slab_atom_Å": 1.6, "the_last_copy_is_bonded": "F to 2 Al", "the_last_copy's_wavenumbers_cm-1": "166 372 405", "structure_Å": "F 1.40 3.38 1.23; F 6.60 3.38 1.24; F 0.88 8.58 1.21; F 6.06 8.60 1.21; F 2.40 5.86 2.80; F 7.61 5.86 2.80; F -1.40 3.98 1.23; F 3.81 3.98 1.24; F 5.45 1.09 1.68; F 0.24 1.09 1.67; F 8.02 1.51 2.80; F 2.81 1.51 2.80; F -0.24 6.27 1.67; F 4.97 6.27 1.67"}}], "denser_layers": "With 16 copies DFT's relaxations left no such layer: one of the slab's atoms left its site (7 starts). So the last row is where the search ended, and a real layer may saturate before or after it.", "doubts": ["Some of these results are doubtful; see the notes after them."], "notes_on_the_results": {"doubts": ["With 4, 6, 8, 10, 12, 14 in the cell, atoms of the slab move by up to 1.7 Å, which the listed structures don't show. So those energies include a lifting of atoms or a rebuilding of the face, which wasn't searched for itself. They can lie several eV a cell above the lowest, so no further copy's energy is listed between such a row and the next."]}, "run_times": ["a search for a fragment's layers with the learned potential PET-MAD (84 atoms): 1,885 s on 16 vCPUs (AMD EPYC).", "anneals by molecular dynamics, and relaxations with a learned potential, and not DFT, 8 runs (65 to 80 atoms): 74 to 124 s each on one shared H100.", "relaxations with a learned potential, and not DFT, 8 runs (65 to 80 atoms): 1 to 3 s each on one shared H100.", "rev-vdW-DF2 relaxation of a slab in our DFT code, 38 runs (64 to 80 atoms): 18 to 321 s each on 16 vCPUs (AMD EPYC, Intel Xeon).", "rev-vdW-DF2 single point on a slab in our DFT code, with a search for lower electronic states, 9 runs (64 to 78 atoms): 18 to 277 s each on 16 vCPUs (AMD EPYC).", "r²SCAN+rVV10 single point on a slab in our DFT code, with a search for lower electronic states, 8 runs (64 to 78 atoms): 67 to 188 s each on 16 vCPUs (AMD EPYC, Intel Xeon).", "optB88-vdW single point on a slab in our DFT code, with a search for lower electronic states, 8 runs (64 to 78 atoms): 24 to 52 s each on 16 vCPUs (AMD EPYC).", "RPBE single point on a slab in our DFT code, with a search for lower electronic states, 8 runs (64 to 78 atoms): 18 to 39 s each on 16 vCPUs (AMD EPYC).", "rev-vdW-DF2 force constants of an adsorbate by finite differences in our DFT code, 7 runs (65 to 78 atoms): 71 to 95 s each on 16 vCPUs (AMD EPYC)."]}